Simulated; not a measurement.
{"formula": "Ti3Nb2Al3", "space_group": "Immm", "property": "electric field gradients and quadrupole couplings", "method": {"name": "r²SCAN", "program": "dft", "known_error": "In our tests on 74 crystals, none a known magnet or with a U, 83 quadrupole couplings lay typically 10% from the measured ones, but small ones can be far off, and in four salts with nearly degenerate d orbitals Fe's Mössbauer splittings were mostly 1.6 to 3 times too large."}, "notes": ["The gradients are for atoms at rest. Vzz is the tensor's principal value of largest size. A coupling is the size of eQVzz/h, for the isotope's tabulated quadrupole moment Q (Stone, IAEA, INDC(NDS)-0833, 2021). A site's number counts its element's sites in the structure's order.", "The gradients are those of the magnetic state, whose order, uneven filling of the orbitals or slight distortion can give a site a gradient or an asymmetry that the structure's symmetry forbids. Where it makes a site's atoms differ, the largest is given. An NQR line leaves out the hyperfine field of that order, which would split it."], "caution": "Some of these results are doubtful; see the notes after them.", "values": {"sites": {"Ti1": {"Vzz_1e21_V_per_m2": 1.72, "asymmetry": 0.5, "isotope": "49Ti", "quadrupole_coupling_size_MHz": 10.3, "highest_NQR_line_MHz": 2.14}, "Ti2": {"Vzz_1e21_V_per_m2": 2.8, "asymmetry": 0.92, "isotope": "49Ti", "quadrupole_coupling_size_MHz": 16.7, "highest_NQR_line_MHz": 3.25}, "Nb": {"Vzz_1e21_V_per_m2": 1.45, "asymmetry": 0.5, "isotope": "93Nb", "quadrupole_coupling_size_MHz": 11.2, "highest_NQR_line_MHz": 1.83}, "Al1": {"Vzz_1e21_V_per_m2": -2.84, "asymmetry": 0.09, "Vzz_axis": "along b", "isotope": "27Al", "quadrupole_coupling_size_MHz": 10.1, "highest_NQR_line_MHz": 3.01}, "Al2": {"Vzz_1e21_V_per_m2": -1.17, "asymmetry": 0.78, "Vzz_axis": "along b", "isotope": "27Al", "quadrupole_coupling_size_MHz": 4.14, "highest_NQR_line_MHz": 1.14}}}, "structure": {"cell": {"a": 3.848, "b": 4.127, "c": 16.853}, "sites": [["Ti", "2a", 0, 0, 0], ["Ti", "4j", 0.5, 0, 0.1181], ["Nb", "4i", 0, 0, 0.2446], ["Al", "2c", 0.5, 0.5, 0], ["Al", "4j", 0.5, 0, 0.3754]], "relaxed_in": "r²SCAN", "starting_structure": "a calculated one from the Alexandria database"}, "ground_state": {"method": "r²SCAN", "program": "dft", "energy_above_hull_meV_per_atom": 64, "magnetic_order": "antiferromagnetic"}, "notes_on_the_results": {"notes": ["By Löwdin's projections, Al1's p orbital along the axis of Vzz holds 1.01 electrons, and the two across it 0.76 each on average; Al2's p orbital along the axis of Vzz holds 0.91 electrons, and the two across it 0.81 each on average. These counts move charge from anions to cations, so they compare only between sites with like neighbours, and to about 0.03 electron. In our tests such counts followed large changes of a gradient, but not always those of about 10%.", "At Ti1, Ti2 and Nb, a coarser mesh of k-points may change the gradient by up to a quarter, or by 0.04 × 10²¹ V/m² where it is small.", "Where the asymmetry is near 1, Vzz's sign and axis say little.", "The remaining notes are on the crystal's structure and ground state.", "DFT often gives a metal weak moments that the real one lacks, so this one's may not be real.", "In its magnetic order, a distortion strains the crystal by up to 0.4% and shifts atoms by up to 0.01 Å, which is averaged out in the structure that is given."]}, "run_times": {"this_property": ["r²SCAN single point with electric field gradients, 2 runs (16 atoms, spin-polarised): 57 s (405 k-points) and 9.0 min (756 k-points) on 16 vCPUs (AMD EPYC).", "r²SCAN single point, 2 runs (16 atoms, 400 k-points, spin-polarised): 60 s to 1.7 min each on 16 vCPUs (AMD EPYC).", "Together these used 3.4 vCPU-hours."]}}